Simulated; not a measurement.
{"material": "amorphous Si₅₁B₃₁Al₁₈ oxide", "family": "silicate glasses and oxynitrides", "design": {"base": "Si", "second": "Al", "second_percent": 18, "third": "B", "third_percent": 31, "fourth": null, "fourth_percent": 0, "nitrogen": 0}, "nominal_atomic_percent": {"Al": 6.53, "B": 11.25, "O": 63.7, "Si": 18.51}, "method": "The learned potential PET-MAD-S 1.6 cooled 6 melts of about 101 atoms (starting temperature 4300 to 4500 K) at 120 K/ps, with its pressure corrected to DFT's, to 45% of their starting temperature, and then to 300 K in a few ps. r²SCAN+rVV10 then relaxed each glass's atoms and volume at 0 K. Springs kept the hot anions from pairing. So fast a quench leaves more disorder than a real glass has, and the composition may really crystallise or unmix. VASP then calculated the cells in r²SCAN+rVV10 at one k-point, without spin. A learned potential proposes how the ions follow a strain or a field, and directions in which it slides are pinned. That can leave one cell's modulus a fifth too high. The moduli are Voigt's averages, an upper bound. Neighbours are counted within 1.32 times the cation's usual distance to its three nearest anions, and their means are over the cations. The mean bond length averages each kind of bond's median. The formation energy is from the elements' crystals and molecules, with no correction. The electrons' responses are plain r²SCAN's. The spectrum is of independent electrons on a finer mesh, with the empty bands raised by HSE06's shift. Tauc's line is fitted where α is 30,000 to 200,000 per cm, and no gap is given where it ends well below the cells' lowest transitions. The index is at 633 nm, from ε∞ in a finite field, with that spectrum's dispersion.", "check_against_measurements": {"summary": "Against measurements on dense films and bulk glasses of oxides and oxynitrides, this method's mean error, and its root-mean-square error in a change, were: density 1% low and 5% (45 cases); Young's modulus 18% low and 21% (29 cases); index 1% high and 3% (34 cases); dielectric constant κ 3% low and 37% (76 cases); Tauc gap 13% low and 23% (31 cases, and 1 with no value). Over amorphous materials of all sorts, they were 1% high and 2% for 50 bond lengths, and 1% high and 13% for 53 coordination numbers. No formation energy or thermal conductivity was compared.", "properties": {"density": {"bar": "met", "least_change_taken_as_resolved": "12%"}, "Young's modulus": {"bar": "missed, with an error in a change of 21% (23% among films), against a bar of 11% and 64% for predicting no change", "least_change_taken_as_resolved": "26%"}, "refractive index": {"bar": "missed, with an error in a change of 4.1% among films, against a bar of 3.5% and 19% for predicting no change", "least_change_taken_as_resolved": "7%"}, "dielectric constant κ": {"bar": "missed, with an error in a change of 37% (45% among films), against a bar of 15% and 90% for predicting no change", "least_change_taken_as_resolved": "45%"}, "Tauc gap": {"bar": "missed, with an error in a change of 23%, against a bar of 9% and 39% for predicting no change", "least_change_taken_as_resolved": "26%"}, "mean bond length": {"bar": "missed, with an error in a change of 2.7% among films, against a bar of 2% and 22% for predicting no change", "least_change_taken_as_resolved": "4%"}, "mean coordination number": {"bar": "missed, with an error in a change of 13% (15% among films), against a bar of 10% and 69% for predicting no change", "least_change_taken_as_resolved": "17%"}}}, "density_g_per_cm3": {"mean": 2.158, "standard_error": 0.042, "cells": 6}, "youngs_modulus_gpa": {"mean": 52.179, "standard_error": 6.266, "cells": 5}, "refractive_index": {"mean": 1.468, "standard_error": 0.012, "cells": 4}, "static_dielectric_constant": {"mean": 4.037, "standard_error": 0.113, "cells": 4}, "tauc_gap_ev": {"mean": 7.323, "standard_error": 0.09, "cells": 4}, "mean_coordination": {"mean": 3.709, "standard_error": 0.012, "cells": 6}, "mean_bond_length_angstrom": {"mean": 1.583, "standard_error": 0.004, "cells": 6}, "formation_energy_ev_per_atom": {"mean": -2.852, "standard_error": 0.004, "cells": 6}, "neighbours": {"Al": {"O": {"number": 4.1, "median_distance_angstrom": 1.753}}, "B": {"O": {"number": 3.0, "median_distance_angstrom": 1.367}}, "O": {"Al": {"number": 0.425, "median_distance_angstrom": 1.753}, "B": {"number": 0.528, "median_distance_angstrom": 1.367}, "Si": {"number": 1.161, "median_distance_angstrom": 1.619}}, "Si": {"O": {"number": 4.0, "median_distance_angstrom": 1.619}}}, "spectrum": {"note": "Near and below the gap it includes the defect states that so fast a quench leaves.", "photon_energy_ev": [6.3, 6.8, 7.3, 7.8, 8.3, 8.8, 9.3, 9.8, 10.3], "epsilon_2": [0.0, 0.004, 0.022, 0.069, 0.184, 0.352, 0.641, 1.016, 1.431]}, "notes_on_the_results": {"remarks": ["Cell 6 gave no elastic constants. They came out unstable, which this method's noise can cause.", "HSE06's highest filled and lowest empty levels at Γ, which may be a defect's, lie 6.48, 6.66, 6.09, 6.64 eV apart in the cells. It puts the six levels on each side of the gap 1.13 eV further apart, on average, than r²SCAN does.", "Tauc's line is fitted to the cells' mean r²SCAN spectrum of independent electrons, raised by that much, where α is 30,000 to 200,000 cm⁻¹. α first reaches 10,000 cm⁻¹ at 7.60 eV and 100,000 cm⁻¹ at 8.90 eV.", "The cells' own indices are 1.477, 1.497, 1.451, 1.447, and those cells' mean density is 2.122 g/cm³."]}, "run_times": ["melt and quench on the learned potential PET-MAD-S 1.6, 6 runs (99 to 102 atoms): 4,440 to 6,508 s each on 4 vCPUs (AMD EPYC).", "r²SCAN+rVV10 relaxation in VASP, 6 runs (99 to 102 atoms): 203 to 612 s each on 16 vCPUs (Intel Xeon).", "r²SCAN response to a field in VASP, 4 runs (99 to 102 atoms): 686 to 1,611 s each on 16 vCPUs (AMD EPYC, Intel Xeon).", "r²SCAN response to a field in VASP (again, by damped steps, as the Born charges had missed their sum rule), 3 runs (99 to 102 atoms): 1,085 to 1,259 s each on 16 vCPUs (AMD EPYC, Intel Xeon).", "r²SCAN+rVV10 force constants in VASP, 4 runs (99 to 102 atoms): 457 to 504 s each on 16 vCPUs (AMD EPYC, Intel Xeon).", "r²SCAN+rVV10 elastic constants in VASP, 5 runs (99 to 102 atoms): 622 to 1,290 s each on 16 vCPUs (AMD EPYC, Intel Xeon).", "HSE06 levels in VASP, 4 runs (99 to 102 atoms): 102 to 225 s each on 16 vCPUs (AMD EPYC, Intel Xeon).", "r²SCAN optical spectrum in VASP, 4 runs (99 to 102 atoms): 324 to 579 s each on 16 vCPUs (AMD EPYC, Intel Xeon).", "r²SCAN+rVV10 elastic constants in VASP, with no result: 1,101 s on 16 vCPUs (AMD EPYC)."]}